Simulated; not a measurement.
{"formula": "NaSr3UO6", "space_group": "R-3c", "property": "effective masses", "method": {"name": "r²SCAN+U without spin–orbit coupling or phonons, as the bare bands' conductivity masses, averaged over each edge's carriers at 300 K", "program": "The DFT code and BoltzTraP2 26.3.1"}, "notes": ["A carrier's mass is the harmonic mean over directions.", "The distance to the next band is the least at one k-point, among the states within 0.1 eV of the edge.", "A density-of-states mass is that of one band with both spins which would hold as many carriers.", "The moments are held in their order, which a real crystal may have lost at 300 K. Another order, even of nearly the same energy, can halve or double a heavy mass.", "Values are capped at 50 mₑ. A heavier mass is only rough, and the interpolation's noise can make it far too light.", "These masses can depend strongly on the U, and with the same U two codes differed by a quarter in one of our tests. Real carriers in such a crystal may hop as small polarons, which are left out.", "In reality an actinide's 5f bands are much changed by spin–orbit coupling and by correlation, which are left out, so the figures for any edge that is made of them are only a rough guide.", "Coordinates of k are in the reciprocal axes of the conventional cell.", "The remaining notes are on the crystal's structure and ground state.", "The ground state's moments on uranium are the spins alone, without the orbital moments that spin–orbit coupling brings. The real moments on uranium, and their order, may be quite different, or they may vanish.", "In our tests on UO₂, CeO₂ and CeF₃, the gap in r²SCAN+U was about 1 to 3 eV too narrow (against the measured gaps in Chen and Kaltsoyannis, J. Phys. Chem. C 126, 11426, 2022; Lukens et al., Chemical Science, 2023; and Itoh et al., Journal of Luminescence, 2009).", "With spin–orbit coupling a gap in r²SCAN+U is usually too narrow, so it needn't be nearer the real one than the gap without.", "r²SCAN+U can choose the wrong magnetic order, or give one to a crystal that really has none."], "caution": "Some of these results are doubtful; see the notes after them.", "structure": {"cell": {"a": 10.142, "c": 11.822}, "sites": [["Na", "6a", 0, 0, 0.25], ["Sr", "18e", 0.3433, 0, 0.25], ["U", "6b", 0, 0, 0], ["O", "36f", 0.0343, 0.1897, 0.3969]], "relaxed_in": "r²SCAN+U (U = 1 eV on uranium)", "starting_structure": "a guess, made by putting other elements into another crystal's structure, and relaxing or resizing it with learned potentials"}, "values": {"electron_mass_mₑ": 3.9, "electron_masses_by_direction_mₑ": {"in the ab plane": 5.3, "along c": 2.6}, "electron_density_of_states_mass_mₑ": 4.2, "effective_density_of_conduction_states_at_300_K_per_cm3": 2.2e+20, "conduction_bottom_at": "zone-boundary point k = (0.5, 0.5, 0)", "distance_to_the_next_conduction_band_of_its_spin_eV": 0.0, "distance_to_the_conduction_bottom_of_the_other_spin_eV": 0.21, "hole_mass_mₑ": "over 50", "hole_masses_by_direction_mₑ": {"in the ab plane": "over 50", "along c": "over 50"}, "hole_density_of_states_mass_mₑ": 24, "effective_density_of_valence_states_at_300_K_per_cm3": 3e+21, "valence_top_at": "Γ", "distance_to_the_next_valence_band_of_its_spin_eV": 0.0, "distance_to_the_valence_top_of_the_other_spin_eV": 1.44}, "ground_state": {"method": "r²SCAN+U", "program": "dft", "energy_above_hull_meV_per_atom": 0, "magnetic_order": "ferromagnetic", "kind_of_order_is_decided_in_this_method": false}, "notes_on_the_results": {"notes": ["The valence band comes within 0.02 eV of its top at the zone-boundary point k = (0.5, 0.5, 0) too.", "Holes, whose edge lies at Γ: 1700 mₑ in the ab plane and 110 along c, with a harmonic mean of 290. Their band comes within 0.02 eV of that edge at the zone-boundary point k = (0.5, 0.5, 0), where the gap counts as direct. Their density-of-states mass, that of one band with both spins which would hold as many carriers as all their valleys do, is 24.2 mₑ. At the edge's own wavevector, the next band of its spin lies 0.03 eV lower. Among the states within 0.1 eV of the edge, that vertical distance falls to zero. The other spin's edge lies about 1.44 eV lower.", "HSE06 puts the conduction bottom at Γ, so the electrons' masses may differ from these.", "The remaining notes are on the crystal's structure and ground state.", "The magnetic order is undecided, since the lowest states are too close to rank with confidence.", "The gap depends on the order: in r²SCAN+U and on the same k-points, another state, with opposed spins and no net moment, has a gap that is 0.11 eV wider."], "on_the_method": {"known_error": "We have no test on magnets or on bands as narrow as its electrons' and holes', whose masses depend strongly on the functional and the U, and whose real carriers often hop as small polarons."}}, "run_times": {"this_property": ["r²SCAN+U single point with band energies, 5 runs (22 atoms, 112 k-points, spin-polarised): from 33 s (bands at 26 k-points) to 3.6 min (bands at 320 k-points) on 16 vCPUs (Intel Xeon), summing to 9.4 min.", "BoltzTraP2, band interpolation and Boltzmann transport (22 atoms, 21 bands, 161 irreducible k-points): 6 s on 4 vCPUs (Intel Xeon).", "Together these used 2.5 vCPU-hours."]}}